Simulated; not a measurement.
{"formula": "MgMnP2O7", "space_group": "P-1", "property": "electric field gradients and quadrupole couplings", "method": {"name": "r²SCAN+U (U = 1.7 eV on Mn)", "program": "dft", "known_error": "In our tests on 74 crystals, none a known magnet or with a U, 83 quadrupole couplings lay typically 10% from the measured ones, but small ones can be far off, and in four salts with nearly degenerate d orbitals Fe's Mössbauer splittings were mostly 1.6 to 3 times too large."}, "notes": ["The gradients are for atoms at rest. Vzz is the tensor's principal value of largest size. A coupling is the size of eQVzz/h, for the isotope's tabulated quadrupole moment Q (Stone, IAEA, INDC(NDS)-0833, 2021). A site's number counts its element's sites in the structure's order.", "The gradients are those of the magnetic state, whose order, uneven filling of the orbitals or slight distortion can give a site a gradient or an asymmetry that the structure's symmetry forbids. Where it makes a site's atoms differ, the largest is given. An NQR line leaves out the hyperfine field of that order, which would split it.", "The remaining notes are on the crystal's structure and ground state.", "In our tests on oxides of divalent Mn or Ni, the gap in r²SCAN with a U was mostly too narrow, by up to 1.8 eV.", "r²SCAN+U can choose the wrong magnetic order, or give one to a crystal that really has none."], "structure": {"cell": {"a": 5.323, "b": 6.516, "c": 7.435, "alpha": 80.29, "beta": 84.72, "gamma": 72.49}, "sites": [["Mg", "2i", 0.1727, 0.3465, 0.3547], ["Mn", "2i", 0.2008, 0.8425, 0.8442], ["P", "2i", 0.2791, 0.8101, 0.3884], ["P", "2i", 0.2926, 0.3149, 0.9172], ["O", "2i", 0.1101, 0.6543, 0.4233], ["O", "2i", 0.1184, 0.0468, 0.3359], ["O", "2i", 0.1382, 0.5378, 0.8248], ["O", "2i", 0.1437, 0.147, 0.9279], ["O", "2i", 0.3948, 0.3182, 0.102], ["O", "2i", 0.4411, 0.7571, 0.2011], ["O", "2i", 0.4634, 0.779, 0.54]], "relaxed_in": "r²SCAN+U (U = 1.7 eV on Mn)", "starting_structure": "a calculated one from the Materials Project"}, "values": {"sites": {"Mg": {"Vzz_1e21_V_per_m2": 0.74, "asymmetry": 0.2, "isotope": "25Mg", "quadrupole_coupling_size_MHz": 3.55, "highest_NQR_line_MHz": 1.06}, "Mn": {"Vzz_1e21_V_per_m2": 7.47, "asymmetry": 0.09, "Vzz_axis": "at 85° to its shortest bond (to O)", "isotope": "55Mn", "quadrupole_coupling_size_MHz": 59.6, "highest_NQR_line_MHz": 17.9}, "P1": {"Vzz_1e21_V_per_m2": 6.64, "asymmetry": 0.07}, "P2": {"Vzz_1e21_V_per_m2": 5.88, "asymmetry": 0.11}, "O1": {"Vzz_1e21_V_per_m2": 9.4, "asymmetry": 0.41, "isotope": "17O", "quadrupole_coupling_size_MHz": 5.82, "highest_NQR_line_MHz": 1.69}, "O2": {"Vzz_1e21_V_per_m2": 9.65, "asymmetry": 0.5, "isotope": "17O", "quadrupole_coupling_size_MHz": 5.98, "highest_NQR_line_MHz": 1.72}, "O3": {"Vzz_1e21_V_per_m2": 9.28, "asymmetry": 0.35, "isotope": "17O", "quadrupole_coupling_size_MHz": 5.74, "highest_NQR_line_MHz": 1.68}, "O4": {"Vzz_1e21_V_per_m2": 9.21, "asymmetry": 0.59, "isotope": "17O", "quadrupole_coupling_size_MHz": 5.7, "highest_NQR_line_MHz": 1.61}, "O5": {"Vzz_1e21_V_per_m2": 9.2, "asymmetry": 0.43, "isotope": "17O", "quadrupole_coupling_size_MHz": 5.7, "highest_NQR_line_MHz": 1.65}, "O6": {"Vzz_1e21_V_per_m2": 14.5, "asymmetry": 0.23, "isotope": "17O", "quadrupole_coupling_size_MHz": 9.0, "highest_NQR_line_MHz": 2.67}, "O7": {"Vzz_1e21_V_per_m2": 8.95, "asymmetry": 0.52, "isotope": "17O", "quadrupole_coupling_size_MHz": 5.54, "highest_NQR_line_MHz": 1.59}}}, "ground_state": {"method": "r²SCAN+U", "program": "dft", "energy_above_hull_meV_per_atom": 0, "magnetic_order": "antiferromagnetic"}, "notes_on_the_results": {"notes": ["By Löwdin's projections, Mn's d orbitals hold 5.19 electrons, and dxy + dx²−y² − (dxz + dyz)/2 − dz² is +0.04, with z along the axis of Vzz. These counts move charge from anions to cations, so they compare only between sites with like neighbours, and to about 0.03 electron. A positive imbalance makes Vzz more positive, but uneven p orbitals, which aren't counted, often outweigh it."]}, "run_times": {"this_property": ["r²SCAN+U single point with electric field gradients (44 atoms, 84 k-points, spin-polarised): 53 s on 16 vCPUs (AMD EPYC).", "r²SCAN+U single point (44 atoms, 84 k-points, spin-polarised): 67 s on 16 vCPUs (AMD EPYC).", "Together these used 32 vCPU-minutes."]}}